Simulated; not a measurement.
{"formula": "MgSb2F12", "space_group": "P-1", "property": "Seebeck coefficient against doping and temperature", "of": {"carriers": "electrons"}, "method": {"name": "Boltzmann equation at a constant relaxation time, on HSE06's bands with spin–orbit coupling, as our own script fitted them to its levels and r²SCAN's", "program": "The DFT code and BoltzTraP2 26.3.1", "known_error": "In our only tests with gaps over 1 eV in r²SCAN, on three oxides and TiCoSb, whose gaps reach 2.2 eV, it fell short of all 14 measured coefficients, typically by a third. Our checks add no k-points between the lines that a note describes, so a value can occasionally be off by several times what they show, above all where many bands cross near an edge, as in a supercell."}, "notes": ["Each mass is that of one parabolic band with as many electrons and the same conductivity or Seebeck coefficient.", "The values without an axis are for grains of all orientations side by side. In so low a symmetry the axes are the conductivity's principal ones, which are found anew at each doping and temperature.", "While one sign of carrier conducts, the coefficient depends on how the relaxation time changes with energy, and not on its length. The second set of values has scattering in proportion to the density of states, which in doped crystals missed measurements by more, nearly always falling short, and sometimes had the wrong sign.", "The highest power factor is sought among the dopings of 10¹⁷ to 10²¹ per cm³ that give the coefficient the carriers' own sign, and leave the Fermi level within 0.5 eV of the gap.", "Doping only moves the Fermi level in the static crystal's bands, which is crude at 10²¹ per cm³. Phonon drag and polarons are left out, and whether the crystal can be so doped or so heated isn't calculated.", "The remaining notes are on the crystal's structure and ground state.", "The gap of a halide in r²SCAN+rVV10 is typically 25 to 35% too narrow, by our tests."], "values": {"net_doping_per_cm3": [1e+18, 1e+19, 1e+20, 1e+21], "seebeck_coefficient_microvolt_per_K": {"300 K": [-460, -266, -100, -24], "600 K": [-551, -354, -169, -46], "900 K": [-604, -406, -216, -67]}, "seebeck_coefficient_with_scattering_by_density_of_states_microvolt_per_K": {"300 K": [-415, -222, -68, -8], "600 K": [-501, -305, -125, -16], "900 K": [-552, -354, -166, -27]}, "seebeck_coefficient_by_axis_microvolt_per_K": {"best conducting": {"300 K": [-460, -266, -100, -25], "600 K": [-551, -354, -169, -49], "900 K": [-605, -407, -217, -72]}, "second": {"300 K": [-460, -266, -100, -24], "600 K": [-550, -354, -169, -48], "900 K": [-604, -406, -215, -71]}, "third": {"300 K": [-460, -266, -100, -23], "600 K": [-550, -354, -169, -41], "900 K": [-603, -406, -215, -58]}}, "conductivity_over_relaxation_time_1e18_per_ohm_m_s": {"300 K": [0.036, 0.35, 3.4, 27], "600 K": [0.034, 0.34, 3.3, 27], "900 K": [0.032, 0.32, 3.2, 26]}, "conductivity_over_relaxation_time_by_axis_1e18_per_ohm_m_s": {"best conducting": {"300 K": [0.037, 0.37, 3.6, 29], "600 K": [0.036, 0.36, 3.5, 29], "900 K": [0.034, 0.34, 3.3, 28]}, "second": {"300 K": [0.035, 0.35, 3.4, 27], "600 K": [0.034, 0.34, 3.3, 26], "900 K": [0.032, 0.32, 3.1, 25]}, "third": {"300 K": [0.034, 0.34, 3.3, 26], "600 K": [0.033, 0.33, 3.2, 25], "900 K": [0.031, 0.31, 3.0, 24]}}, "fermi_level_above_the_conduction_band_bottom_eV": {"300 K": [-0.07, -0.01, 0.09, 0.41], "600 K": [-0.2, -0.08, 0.07, 0.41], "900 K": [-0.35, -0.17, 0.03, 0.39]}, "conductivity_mass_in_electron_masses": {"300 K": [0.79, 0.79, 0.82, 1.0], "600 K": [0.83, 0.83, 0.85, 1.1], "900 K": [0.87, 0.87, 0.89, 1.1]}, "seebeck_mass_in_electron_masses": {"300 K": [0.77, 0.77, 0.78, 0.81], "600 K": [0.78, 0.78, 0.79, 0.78], "900 K": [0.79, 0.79, 0.79, 0.77]}, "highest_power_factor_over_relaxation_time_1e10_W_per_m_K2_s": {"300 K": 3.6, "600 K": 9.7, "900 K": 17}, "doping_at_that_power_factor_per_cm3": {"300 K": 6e+19, "600 K": 2e+20, "900 K": 3e+20}, "seebeck_coefficient_at_that_power_factor_microvolt_per_K": {"300 K": -133, "600 K": -137, "900 K": -145}, "gap_of_these_bands_eV": 7.04}, "structure": {"cell": {"a": 4.933, "b": 5.337, "c": 8.507, "alpha": 74.33, "beta": 89.59, "gamma": 63}, "sites": [["Mg", "1a", 0, 0, 0], ["Sb", "2i", 0.2654, 0.5104, 0.7337], ["F", "2i", 0.0092, 0.7339, 0.8724], ["F", "2i", 0.0345, 0.2604, 0.4468], ["F", "2i", 0.0737, 0.26, 0.807], ["F", "2i", 0.4502, 0.7464, 0.0636], ["F", "2i", 0.4575, 0.7456, 0.7112], ["F", "2i", 0.4617, 0.7467, 0.3708]], "relaxed_in": "r²SCAN+rVV10", "starting_structure": "a guess, made by putting other elements into another crystal's structure, and relaxing or resizing it with learned potentials"}, "ground_state": {"method": "r²SCAN+rVV10", "program": "dft", "energy_above_hull_meV_per_atom": 0, "magnetic_order": "none"}, "notes_on_the_results": {"notes": ["The bands are r²SCAN's, corrected by a fit to HSE06's own levels at 41 k-points. Near the edges the fit misses a point that is left out of it by about 3 meV, on average.", "The bands have a gap of 7.04 eV, against a gap of 5.58 eV in r²SCAN with spin–orbit coupling.", "Within 0.3 eV of their bottom, the conduction bands have minima at Γ (one valley).", "The sums count the calculated bands' states within 1.2 eV of the band edges, with BoltzTraP2's limit on the Fermi function's argument (fd._FD_XMAX) set to 60. For the second set, our script finds the mean squared velocity at each energy in bins of 0.005 meV, on up to eight randomly shifted k-meshes.", "BoltzTraP2 interpolated the bands from 690 k-points that symmetry leaves distinct, and misses further points near the edges by about 1 meV. The crystal's lattice planes lie up to 8.1 Å apart, so each k-point near a band edge was put on a line of 16 across the zone, at right angles to those planes. As a check, the sums were repeated with lines of half as many, and with a Fourier series that is smoother from one line to the next, each time with other random shifts. That changes the given tables of Seebeck coefficients and conductivities by 1% or less, with a coefficient's size taken as at least 86 μV/K and at most 500."]}, "run_times": {"this_property": ["r²SCAN single point (15 atoms, 60 k-points): 13 s on 4 vCPUs (AMD EPYC).", "r²SCAN single point (15 atoms, 224 k-points): 10 s on 16 vCPUs (AMD EPYC).", "r²SCAN single point with band energies (15 atoms, 60 k-points, bands at 192 k-points): 12 s on 16 vCPUs (AMD EPYC).", "r²SCAN single point with band energies (15 atoms, 60 k-points, bands at 14 k-points): 11 s on 4 vCPUs (AMD EPYC).", "r²SCAN+SOC single point with band energies, 4 runs (15 atoms, 60 k-points): from 12 s (bands at 10 k-points) to 35 s (bands at 114 k-points) on 16 vCPUs (AMD EPYC), summing to 93 s.", "Gaussian-process model of a hybrid's correction to the bands, 3 runs: 2 s each on 4 vCPUs (AMD EPYC), summing to 6 s.", "HSE06+SOC single point with band energies, 2 runs (15 atoms, 18 k-points, light settings): 65 s (bands at 13 k-points) and 91 s (bands at 18 k-points) on 16 vCPUs (AMD EPYC).", "r²SCAN+SOC single point with band energies, 4 runs (15 atoms, 60 k-points, bands at 124 k-points): 75 s to 1.7 min each on 16 vCPUs (Intel Xeon), summing to 5.8 min.", "BoltzTraP2, band interpolation and Boltzmann transport, 3 runs (15 atoms, 18 bands): from 91 s (346 irreducible k-points) to 1.9 min (690 irreducible k-points) on 4 vCPUs (Intel Xeon), summing to 5.1 min.", "BoltzTraP2, band interpolation and search for valleys (15 atoms, 18 bands, 200 irreducible k-points): 4 s on 4 vCPUs (Intel Xeon).", "Together these used 3.1 vCPU-hours."]}}